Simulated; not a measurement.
{"formula": "Sr4Ti4O11", "space_group": "Amm2", "property": "magnetic ground state among collinear orders", "method": {"name": "r²SCAN", "program": "dft", "known_error": "On oxides and halides that come out as metals without a U in our tests, it told rightly whether a magnet has a net moment or is an antiferromagnet in 25 of 44, and gave moments to 32 of 38 that have no magnetic order. Its competing phases and elements may have used any of our builds. Put on one zero, their energies agreed within 0.13 meV per atom in nine of ten, but about one magnetic run in fifty ended in another state."}, "notes": ["The moments are spins alone, and a site's is that within a sphere whose radius is about 0.4 of its atom's shortest bond.", "A label such as Ti1 counts that element's sites, in the structure's order.", "The polarisation is averaged over about 0.1 eV.", "Without a U, r²SCAN can turn an insulating oxide or halide with moments into a metal.", "r²SCAN can give a metal moments that are too large, or that the real one lacks, and can choose the wrong order."], "caution": "Some of these results are doubtful; see the notes after them.", "structure": {"cell": {"a": 7.844, "b": 7.836, "c": 7.837}, "sites": [["Sr", "4c", 0.2375, 0, 0], ["Sr", "4c", 0.2406, 0, 0.4981], ["Ti", "4d", 0, 0.2473, 0.7483], ["Ti", "4e", 0.5, 0.2374, 0.2489], ["O", "2a", 0, 0, 0.2529], ["O", "2a", 0, 0, 0.7414], ["O", "2b", 0.5, 0, 0.2134], ["O", "4d", 0, 0.2438, 0.9977], ["O", "4e", 0.5, 0.2259, 0.4942], ["O", "8f", 0.2539, 0.2398, 0.7476]], "relaxed_in": "r²SCAN", "starting_structure": "a calculated one from the Open Quantum Materials Database"}, "values": {"magnetic_order": "ferromagnetic", "kind_of_order_is_decided_in_this_method": false, "net_moment_μB_per_formula_unit": 1.85, "magnetisation_T": 0.09, "site_moments_μB": {"Ti1": 0.15, "Ti2": 0.27}, "spin_polarisation_at_fermi_level_percent": 58, "list_of_orders": [{"order": "parallel spins", "energy_meV_per_magnetic_atom": 0}, {"order": "another order (0.2 μB on only half of the Ti)", "energy_meV_per_magnetic_atom": 5.8}, {"order": "spins opposed in all of the Ti1–Ti1 pairs at 3.92 Å and all of the Ti2–Ti2 pairs at 3.93 Å (0.2 μB on only half of the Ti)", "energy_meV_per_magnetic_atom": 6.8}]}, "ground_state": {"method": "r²SCAN", "program": "dft", "energy_above_hull_meV_per_atom": 36}, "notes_on_the_results": {"notes": ["By their coarse meshes of k-points, the list's energies can be several meV off.", "The crystal's relaxation began in space group P1 with 19 atoms in the primitive cell, and ended within 0.03 Å of the higher symmetry of space group Amm2.", "The magnetic order is undecided, since the lowest states are too close to rank with confidence. One of them has opposed spins and no net moment, and the values are for another. The pairs that O bridges at over 140° are Ti–O–Ti at 3.72 to 3.96 Å (163 to 178°).", "This is the lowest state found from 18 collinear starts. The list's distances and energies, per Ti, are from rougher runs with fewer k-points, on the structure relaxed from parallel spins. With the two compared states relaxed and with the full k-points, the best other state lies 3.6 meV per Ti higher. The list leaves out the state without moments, which lies at +45.", "It isn't a half-metal: the minority spin has a gap of 2.76 eV, but the Fermi level lies 0.16 eV above it."]}}